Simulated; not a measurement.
{"formula": "CsK2At3", "space_group": "P-3m1", "property": "effective masses", "method": {"name": "r²SCAN+rVV10 without spin–orbit coupling or phonons, as the bare bands' conductivity masses, averaged over each edge's carriers at 300 K", "program": "The DFT code and BoltzTraP2 26.3.1", "known_error": "Without spin–orbit coupling, masses in compounds of Tl, Pb, Bi, Po or At can be far off, and in our tests on two lead chalcogenides were about four times the measured ones or more."}, "notes": ["A carrier's mass is the harmonic mean over directions.", "The distance to the next band is the least at one k-point, among the states within 0.1 eV of the edge.", "Spin–orbit coupling on its heavy atoms can change the masses markedly.", "The remaining notes are on the crystal's structure and ground state.", "Nearly all the compounds of At from which the hull is built are copies of like elements' compounds, so a missing competing phase is likelier than usual.", "Spin–orbit coupling, left out unless a result names it, is strong in At. In our r²SCAN tests it raised four astatides' formation energies by 0.2 eV per At atom, lowered KAtF₄'s by as much, and narrowed the astatides' gaps by up to 0.9 eV.", "The gap in r²SCAN+rVV10 is typically 20 to 30% too narrow, by our tests.", "With spin–orbit coupling a gap in r²SCAN+rVV10 is usually too narrow, so it needn't be nearer the real one than the gap without."], "values": {"electron_mass_mₑ": 0.29, "electron_masses_by_direction_mₑ": {"in the ab plane": 0.29, "along c": 0.28}, "electron_density_of_states_mass_mₑ": 0.28, "effective_density_of_conduction_states_at_300_K_per_cm3": 3.8e+18, "conduction_bottom_at": "Γ", "distance_to_the_next_conduction_band_eV": 1.24, "hole_mass_mₑ": 2.4, "hole_masses_by_direction_mₑ": {"in the ab plane": 2.4, "along c": 2.4}, "hole_density_of_states_mass_mₑ": 3.0, "effective_density_of_valence_states_at_300_K_per_cm3": 1.3e+20, "valence_top_at": "Γ", "distance_to_the_next_valence_band_eV": 0.0}, "structure": {"cell": {"a": 5.202, "c": 12.928}, "sites": [["Cs", "1a", 0, 0, 0], ["K", "2d", "1/3", "2/3", 0.3446], ["At", "1b", 0, 0, 0.5], ["At", "2d", "1/3", "2/3", 0.8102]], "relaxed_in": "r²SCAN+rVV10", "starting_structure": "a guess, made by putting other elements into another crystal's structure, with its cell estimated from like compounds, by learned potentials and a fit to DFT's volumes"}, "ground_state": {"method": "r²SCAN+rVV10", "program": "dft", "energy_above_hull_meV_per_atom": 19, "magnetic_order": "none"}, "run_times": {"this_property": ["r²SCAN+rVV10 single point with band energies, 2 runs (6 atoms, 36 k-points): 20 s (bands at 31 k-points) and 27 s (bands at 53 k-points) on 4 vCPUs (Intel Xeon).", "r²SCAN+rVV10 single point with band energies, 4 runs (6 atoms, 36 k-points): from 11 s (bands at 92 k-points) to 29 s (bands at 320 k-points) on 16 vCPUs (Intel Xeon), summing to 83 s.", "BoltzTraP2, band interpolation and Boltzmann transport (6 atoms, 8 bands, 262 irreducible k-points): 15 s on 4 vCPUs (AMD EPYC).", "Together these used 26 vCPU-minutes."]}}